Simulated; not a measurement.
{"series": "A free film of polar orthorhombic (Pca2₁) Hf0.5Zr0.5O2 with (100) faces, at its crystal's own lattice, with 2 × (O replaced by 2 F) on each face of the cell", "what_changes": "the thickness", "about": "These values are gathered from the members' own records, and the series may have further members that aren't given here. A pair of members is compared in the methods that have both. The methods disagree on it if two put it in opposite orders, each by more than any stated margin, and it's otherwise too close to tell if one is within that margin. Signs are counted likewise. A percentage is null where the mean size is within the margin. Agreement between methods doesn't show that they're right.", "quantities": [{"quantity": "the mean surface energy of its two faces, against free HF and H2O at 0 K, in J/m²", "methods_and_checks": ["Single points, in VASP unless another code is named, on r²SCAN+rVV10 structures that the learned potential PET-MAD searched, at 0 K with static nuclei. One-shot HSE06 is HSE06's energy and levels on r²SCAN+rVV10's orbitals, without self-consistency. It hasn't been checked against measurements. A search with twice the effort, from another seed, found a lower form, by over 0.02 J/m², in 3 of 34 films with an ending or moved ions that keep their phase. The largest gain was 0.09 J/m², or 8% of their mean surface energy. The records give the forms so found, but a film with no such start may have missed as much."], "members": [{"member": "2 layers", "note": "A film that we count as having left this phase is 0.23 J/m² lower in r²SCAN+rVV10. Any faces with which it leaves its phase are passed over, so its faces needn't be those that it has at other thicknesses. Its polar shift is only rough, and can be off by up to 40% of the crystal's. It's taken from its middle cations' bonded anions alone, as the film is too thin or too rearranged for their whole cages.", "r²SCAN+rVV10": -1.106, "r²SCAN": -1.238, "PBEsol": -1.026, "LDA": -1.155, "one-shot HSE06": -1.089, "HSE06": -1.094}, {"member": "4 layers", "note": "The bare film that its change counts from is only metastable, 0.03 J/m² over one that has left the phase, in r²SCAN+rVV10.", "r²SCAN+rVV10": -1.091, "r²SCAN": -1.236, "PBEsol": -1.024, "LDA": -1.153, "one-shot HSE06": -1.087, "HSE06": -1.092}, {"member": "6 layers", "note": "The bare film that its change counts from is only metastable, 0.04 J/m² over one that has left the phase, in r²SCAN+rVV10.", "r²SCAN+rVV10": -1.089, "r²SCAN": -1.237, "PBEsol": -1.025, "LDA": -1.154, "one-shot HSE06": -1.088, "HSE06": -1.093}, {"member": "8 layers", "r²SCAN+rVV10": -1.089, "r²SCAN": -1.238, "PBEsol": -1.026, "LDA": -1.152, "one-shot HSE06": -1.089, "HSE06": -1.094}], "agreement": {"margin": 0.02, "all methods": {"on_each_member's_sign": {"agree": 4, "disagree": 0}, "on_each_pair's_order": {"agree": 0, "disagree": 0, "too_close_to_tell": 6}}, "r²SCAN against r²SCAN+rVV10": {"on_each_member's_sign": {"agree": 4, "disagree": 0}, "on_each_pair's_order": {"agree": 0, "disagree": 0, "too_close_to_tell": 6}, "mean_difference": -0.144, "mean_absolute_difference_as_percent_of_the_mean_size": 13.1, "mean_absolute_difference_in_changes_between_members_as_percent_of_their_mean_size": null}, "PBEsol against r²SCAN+rVV10": {"on_each_member's_sign": {"agree": 4, "disagree": 0}, "on_each_pair's_order": {"agree": 0, "disagree": 0, "too_close_to_tell": 6}, "mean_difference": 0.0685, "mean_absolute_difference_as_percent_of_the_mean_size": 6.3, "mean_absolute_difference_in_changes_between_members_as_percent_of_their_mean_size": null}, "LDA against r²SCAN+rVV10": {"on_each_member's_sign": {"agree": 4, "disagree": 0}, "on_each_pair's_order": {"agree": 0, "disagree": 0, "too_close_to_tell": 6}, "mean_difference": -0.0597, "mean_absolute_difference_as_percent_of_the_mean_size": 5.5, "mean_absolute_difference_in_changes_between_members_as_percent_of_their_mean_size": null}, "one-shot HSE06 against r²SCAN+rVV10": {"on_each_member's_sign": {"agree": 4, "disagree": 0}, "on_each_pair's_order": {"agree": 0, "disagree": 0, "too_close_to_tell": 6}, "mean_difference": 0.0055, "mean_absolute_difference_as_percent_of_the_mean_size": 0.5, "mean_absolute_difference_in_changes_between_members_as_percent_of_their_mean_size": null}, "HSE06 against r²SCAN+rVV10": {"on_each_member's_sign": {"agree": 4, "disagree": 0}, "on_each_pair's_order": {"agree": 0, "disagree": 0, "too_close_to_tell": 6}, "mean_difference": 0.0005, "mean_absolute_difference_as_percent_of_the_mean_size": 0.5, "mean_absolute_difference_in_changes_between_members_as_percent_of_their_mean_size": null}}}, {"quantity": "the film's energy over the compound's usual crystal, against free HF and H2O at 0 K, in meV per cation", "methods_and_checks": ["Single points, in VASP unless another code is named, on r²SCAN+rVV10 structures that the learned potential PET-MAD searched, at 0 K with static nuclei. One-shot HSE06 is HSE06's energy and levels on r²SCAN+rVV10's orbitals, without self-consistency. It hasn't been checked against measurements. A search with twice the effort, from another seed, found a lower form, by over 0.02 J/m², in 3 of 34 films with an ending or moved ions that keep their phase. The largest gain was 0.09 J/m², or 8% of their mean surface energy. The records give the forms so found, but a film with no such start may have missed as much."], "members": [{"member": "2 layers", "note": "A film that we count as having left this phase is 0.23 J/m² lower in r²SCAN+rVV10. Any faces with which it leaves its phase are passed over, so its faces needn't be those that it has at other thicknesses. Its polar shift is only rough, and can be off by up to 40% of the crystal's. It's taken from its middle cations' bonded anions alone, as the film is too thin or too rearranged for their whole cages.", "r²SCAN+rVV10": -841.3, "r²SCAN": -930.4, "PBEsol": -761.1, "LDA": -875.6, "one-shot HSE06": -800.2, "HSE06": -803.9}, {"member": "4 layers", "note": "The bare film that its change counts from is only metastable, 0.03 J/m² over one that has left the phase, in r²SCAN+rVV10.", "r²SCAN+rVV10": -395.5, "r²SCAN": -437.2, "PBEsol": -352.4, "LDA": -415.5, "one-shot HSE06": -366.5, "HSE06": -368.1}, {"member": "6 layers", "note": "The bare film that its change counts from is only metastable, 0.04 J/m² over one that has left the phase, in r²SCAN+rVV10.", "r²SCAN+rVV10": -250.3, "r²SCAN": -273.5, "PBEsol": -216.8, "LDA": -262.8, "one-shot HSE06": -222.5, "HSE06": -223.3}, {"member": "8 layers", "r²SCAN+rVV10": -178.0, "r²SCAN": -191.7, "PBEsol": -148.9, "LDA": -185.9, "one-shot HSE06": -150.6, "HSE06": -151.2}], "agreement": {"margin": 3.0, "all methods": {"on_each_member's_sign": {"agree": 4, "disagree": 0}, "on_each_pair's_order": {"agree": 6, "disagree": 0}}, "r²SCAN against r²SCAN+rVV10": {"on_each_member's_sign": {"agree": 4, "disagree": 0}, "on_each_pair's_order": {"agree": 6, "disagree": 0}, "mean_difference": -41.9, "mean_absolute_difference_as_percent_of_the_mean_size": 10.1, "mean_absolute_difference_in_changes_between_members_as_percent_of_their_mean_size": 11.5}, "PBEsol against r²SCAN+rVV10": {"on_each_member's_sign": {"agree": 4, "disagree": 0}, "on_each_pair's_order": {"agree": 6, "disagree": 0}, "mean_difference": 46.5, "mean_absolute_difference_as_percent_of_the_mean_size": 11.2, "mean_absolute_difference_in_changes_between_members_as_percent_of_their_mean_size": 7.6}, "LDA against r²SCAN+rVV10": {"on_each_member's_sign": {"agree": 4, "disagree": 0}, "on_each_pair's_order": {"agree": 6, "disagree": 0}, "mean_difference": -18.7, "mean_absolute_difference_as_percent_of_the_mean_size": 4.5, "mean_absolute_difference_in_changes_between_members_as_percent_of_their_mean_size": 4.1}, "one-shot HSE06 against r²SCAN+rVV10": {"on_each_member's_sign": {"agree": 4, "disagree": 0}, "on_each_pair's_order": {"agree": 6, "disagree": 0}, "mean_difference": 31.3, "mean_absolute_difference_as_percent_of_the_mean_size": 7.5, "mean_absolute_difference_in_changes_between_members_as_percent_of_their_mean_size": 2.0}, "HSE06 against r²SCAN+rVV10": {"on_each_member's_sign": {"agree": 4, "disagree": 0}, "on_each_pair's_order": {"agree": 6, "disagree": 0}, "mean_difference": 29.6, "mean_absolute_difference_as_percent_of_the_mean_size": 7.1, "mean_absolute_difference_in_changes_between_members_as_percent_of_their_mean_size": 1.5}}}, {"quantity": "the film's gap, in eV", "methods_and_checks": ["Single points, in VASP unless another code is named, on r²SCAN+rVV10 structures that the learned potential PET-MAD searched, at 0 K with static nuclei. One-shot HSE06 is HSE06's energy and levels on r²SCAN+rVV10's orbitals, without self-consistency. The crystals' ionisation energies in HSE06, one-shot or self-consistent, against 9 from photoemission on oxides and GaN: 7% off on average (our mark is 10%), and 3 are too large in size; the changes between them are 71% off (mark 50%), and 24 of 27 go the right way. This missed our marks. A search with twice the effort, from another seed, found a lower form, by over 0.02 J/m², in 3 of 34 films with an ending or moved ions that keep their phase. The largest gain was 0.09 J/m², or 8% of their mean surface energy. The records give the forms so found, but a film with no such start may have missed as much. One-shot gaps are wider than self-consistent ones by 10% in TiO2, 32% in CeO2, and within 5% of them in our other compounds that had both."], "members": [{"member": "2 layers", "note": "A film that we count as having left this phase is 0.23 J/m² lower in r²SCAN+rVV10. Any faces with which it leaves its phase are passed over, so its faces needn't be those that it has at other thicknesses. Its polar shift is only rough, and can be off by up to 40% of the crystal's. It's taken from its middle cations' bonded anions alone, as the film is too thin or too rearranged for their whole cages.", "r²SCAN+rVV10": 5.03, "one-shot HSE06": 6.32, "HSE06": 6.24}, {"member": "4 layers", "note": "The bare film that its change counts from is only metastable, 0.03 J/m² over one that has left the phase, in r²SCAN+rVV10.", "r²SCAN+rVV10": 4.68, "one-shot HSE06": 5.93, "HSE06": 5.84}, {"member": "6 layers", "note": "The bare film that its change counts from is only metastable, 0.04 J/m² over one that has left the phase, in r²SCAN+rVV10.", "r²SCAN+rVV10": 4.54, "one-shot HSE06": 5.78, "HSE06": 5.69}, {"member": "8 layers", "r²SCAN+rVV10": 4.44, "one-shot HSE06": 5.67, "HSE06": 5.58}], "agreement": {"margin": 0.05, "all methods": {"on_each_member's_sign": {"agree": 4, "disagree": 0}, "on_each_pair's_order": {"agree": 6, "disagree": 0}}, "one-shot HSE06 against r²SCAN+rVV10": {"on_each_member's_sign": {"agree": 4, "disagree": 0}, "on_each_pair's_order": {"agree": 6, "disagree": 0}, "mean_difference": 1.25, "mean_absolute_difference_as_percent_of_the_mean_size": 26.8, "mean_absolute_difference_in_changes_between_members_as_percent_of_their_mean_size": 9.9}, "HSE06 against r²SCAN+rVV10": {"on_each_member's_sign": {"agree": 4, "disagree": 0}, "on_each_pair's_order": {"agree": 6, "disagree": 0}, "mean_difference": 1.17, "mean_absolute_difference_as_percent_of_the_mean_size": 24.9, "mean_absolute_difference_in_changes_between_members_as_percent_of_their_mean_size": 11.5}}}, {"quantity": "the crystal's ionisation energy through the film's faces, as their mean, in eV", "methods_and_checks": ["Single points, in VASP unless another code is named, on r²SCAN+rVV10 structures that the learned potential PET-MAD searched, at 0 K with static nuclei. One-shot HSE06 is HSE06's energy and levels on r²SCAN+rVV10's orbitals, without self-consistency. The crystals' ionisation energies in HSE06, one-shot or self-consistent, against 9 from photoemission on oxides and GaN: 7% off on average (our mark is 10%), and 3 are too large in size; the changes between them are 71% off (mark 50%), and 24 of 27 go the right way. This missed our marks. A search with twice the effort, from another seed, found a lower form, by over 0.02 J/m², in 3 of 34 films with an ending or moved ions that keep their phase. The largest gain was 0.09 J/m², or 8% of their mean surface energy. The records give the forms so found, but a film with no such start may have missed as much. One-shot gaps are wider than self-consistent ones by 10% in TiO2, 32% in CeO2, and within 5% of them in our other compounds that had both."], "members": [{"member": "2 layers", "note": "A film that we count as having left this phase is 0.23 J/m² lower in r²SCAN+rVV10. Any faces with which it leaves its phase are passed over, so its faces needn't be those that it has at other thicknesses. Its polar shift is only rough, and can be off by up to 40% of the crystal's. It's taken from its middle cations' bonded anions alone, as the film is too thin or too rearranged for their whole cages.", "r²SCAN+rVV10": 9.64, "one-shot HSE06": 10.39, "HSE06": 10.52}, {"member": "4 layers", "note": "The bare film that its change counts from is only metastable, 0.03 J/m² over one that has left the phase, in r²SCAN+rVV10.", "r²SCAN+rVV10": 9.42, "one-shot HSE06": 10.17, "HSE06": 10.29}, {"member": "6 layers", "note": "The bare film that its change counts from is only metastable, 0.04 J/m² over one that has left the phase, in r²SCAN+rVV10.", "r²SCAN+rVV10": 9.41, "one-shot HSE06": 10.16, "HSE06": 10.28}, {"member": "8 layers", "r²SCAN+rVV10": 9.41, "one-shot HSE06": 10.16, "HSE06": 10.28}], "agreement": {"margin": 0.05, "all methods": {"on_each_member's_sign": {"agree": 4, "disagree": 0}, "on_each_pair's_order": {"agree": 3, "disagree": 0, "too_close_to_tell": 3}}, "one-shot HSE06 against r²SCAN+rVV10": {"on_each_member's_sign": {"agree": 4, "disagree": 0}, "on_each_pair's_order": {"agree": 3, "disagree": 0, "too_close_to_tell": 3}, "mean_difference": 0.75, "mean_absolute_difference_as_percent_of_the_mean_size": 7.9, "mean_absolute_difference_in_changes_between_members_as_percent_of_their_mean_size": 0.0}, "HSE06 against r²SCAN+rVV10": {"on_each_member's_sign": {"agree": 4, "disagree": 0}, "on_each_pair's_order": {"agree": 3, "disagree": 0, "too_close_to_tell": 3}, "mean_difference": 0.872, "mean_absolute_difference_as_percent_of_the_mean_size": 9.2, "mean_absolute_difference_in_changes_between_members_as_percent_of_their_mean_size": 4.3}}}, {"quantity": "the mean surface stress, in N/m", "methods_and_checks": ["Single points, in VASP unless another code is named, on r²SCAN+rVV10 structures that the learned potential PET-MAD searched, at 0 K with static nuclei. One-shot HSE06 is HSE06's energy and levels on r²SCAN+rVV10's orbitals, without self-consistency. It hasn't been checked against measurements. A search with twice the effort, from another seed, found a lower form, by over 0.02 J/m², in 3 of 34 films with an ending or moved ions that keep their phase. The largest gain was 0.09 J/m², or 8% of their mean surface energy. The records give the forms so found, but a film with no such start may have missed as much."], "members": [{"member": "2 layers", "note": "A film that we count as having left this phase is 0.23 J/m² lower in r²SCAN+rVV10. Any faces with which it leaves its phase are passed over, so its faces needn't be those that it has at other thicknesses. Its polar shift is only rough, and can be off by up to 40% of the crystal's. It's taken from its middle cations' bonded anions alone, as the film is too thin or too rearranged for their whole cages.", "r²SCAN+rVV10": 0.0}, {"member": "4 layers", "note": "The bare film that its change counts from is only metastable, 0.03 J/m² over one that has left the phase, in r²SCAN+rVV10.", "r²SCAN+rVV10": -0.05}, {"member": "6 layers", "note": "The bare film that its change counts from is only metastable, 0.04 J/m² over one that has left the phase, in r²SCAN+rVV10.", "r²SCAN+rVV10": -0.1}, {"member": "8 layers", "r²SCAN+rVV10": -0.03}]}, {"quantity": "the vacuum's level beside the polarisation's negative face, over that beside its positive one, in eV", "methods_and_checks": ["Single points, in VASP unless another code is named, on r²SCAN+rVV10 structures that the learned potential PET-MAD searched, at 0 K with static nuclei. One-shot HSE06 is HSE06's energy and levels on r²SCAN+rVV10's orbitals, without self-consistency. It hasn't been checked against measurements. A search with twice the effort, from another seed, found a lower form, by over 0.02 J/m², in 3 of 34 films with an ending or moved ions that keep their phase. The largest gain was 0.09 J/m², or 8% of their mean surface energy. The records give the forms so found, but a film with no such start may have missed as much."], "members": [{"member": "2 layers", "note": "A film that we count as having left this phase is 0.23 J/m² lower in r²SCAN+rVV10. Any faces with which it leaves its phase are passed over, so its faces needn't be those that it has at other thicknesses. Its polar shift is only rough, and can be off by up to 40% of the crystal's. It's taken from its middle cations' bonded anions alone, as the film is too thin or too rearranged for their whole cages.", "r²SCAN+rVV10": -0.07, "r²SCAN": -0.07, "PBEsol": -0.07, "LDA": -0.06}, {"member": "4 layers", "note": "The bare film that its change counts from is only metastable, 0.03 J/m² over one that has left the phase, in r²SCAN+rVV10.", "r²SCAN+rVV10": 0.03, "r²SCAN": 0.03, "PBEsol": 0.02, "LDA": 0.03}, {"member": "6 layers", "note": "The bare film that its change counts from is only metastable, 0.04 J/m² over one that has left the phase, in r²SCAN+rVV10.", "r²SCAN+rVV10": 0.11, "r²SCAN": 0.11, "PBEsol": 0.09, "LDA": 0.1}, {"member": "8 layers", "r²SCAN+rVV10": 0.19, "r²SCAN": 0.19, "PBEsol": 0.16, "LDA": 0.18}], "agreement": {"margin": 0.05, "all methods": {"on_each_member's_sign": {"agree": 3, "disagree": 0, "too_close_to_tell": 1}, "on_each_pair's_order": {"agree": 6, "disagree": 0}}, "r²SCAN against r²SCAN+rVV10": {"on_each_member's_sign": {"agree": 3, "disagree": 0, "too_close_to_tell": 1}, "on_each_pair's_order": {"agree": 6, "disagree": 0}, "mean_difference": 0.0, "mean_absolute_difference_as_percent_of_the_mean_size": 0.0, "mean_absolute_difference_in_changes_between_members_as_percent_of_their_mean_size": 0.0}, "PBEsol against r²SCAN+rVV10": {"on_each_member's_sign": {"agree": 3, "disagree": 0, "too_close_to_tell": 1}, "on_each_pair's_order": {"agree": 6, "disagree": 0}, "mean_difference": -0.015, "mean_absolute_difference_as_percent_of_the_mean_size": 15.0, "mean_absolute_difference_in_changes_between_members_as_percent_of_their_mean_size": 11.6}, "LDA against r²SCAN+rVV10": {"on_each_member's_sign": {"agree": 3, "disagree": 0, "too_close_to_tell": 1}, "on_each_pair's_order": {"agree": 6, "disagree": 0}, "mean_difference": -0.0025, "mean_absolute_difference_as_percent_of_the_mean_size": 7.5, "mean_absolute_difference_in_changes_between_members_as_percent_of_their_mean_size": 8.1}}}, {"quantity": "the polar shift in the film's middle, as a percentage of the crystal's", "methods_and_checks": ["Single points, in VASP unless another code is named, on r²SCAN+rVV10 structures that the learned potential PET-MAD searched, at 0 K with static nuclei. One-shot HSE06 is HSE06's energy and levels on r²SCAN+rVV10's orbitals, without self-consistency. It hasn't been checked against measurements. A search with twice the effort, from another seed, found a lower form, by over 0.02 J/m², in 3 of 34 films with an ending or moved ions that keep their phase. The largest gain was 0.09 J/m², or 8% of their mean surface energy. The records give the forms so found, but a film with no such start may have missed as much."], "members": [{"member": "2 layers", "note": "A film that we count as having left this phase is 0.23 J/m² lower in r²SCAN+rVV10. Any faces with which it leaves its phase are passed over, so its faces needn't be those that it has at other thicknesses. Its polar shift is only rough, and can be off by up to 40% of the crystal's. It's taken from its middle cations' bonded anions alone, as the film is too thin or too rearranged for their whole cages."}, {"member": "4 layers", "note": "The bare film that its change counts from is only metastable, 0.03 J/m² over one that has left the phase, in r²SCAN+rVV10.", "r²SCAN+rVV10": 101.0}, {"member": "6 layers", "note": "The bare film that its change counts from is only metastable, 0.04 J/m² over one that has left the phase, in r²SCAN+rVV10.", "r²SCAN+rVV10": 101.0}, {"member": "8 layers", "r²SCAN+rVV10": 100.0}]}, {"quantity": "the energy of the change from the bare film, against free HF and H2O at 0 K, in eV for each (O replaced by 2 F)", "methods_and_checks": ["Single points, in VASP unless another code is named, on r²SCAN+rVV10 structures that the learned potential PET-MAD searched, at 0 K with static nuclei. One-shot HSE06 is HSE06's energy and levels on r²SCAN+rVV10's orbitals, without self-consistency. It hasn't been checked against measurements. A search with twice the effort, from another seed, found a lower form, by over 0.02 J/m², in 3 of 34 films with an ending or moved ions that keep their phase. The largest gain was 0.09 J/m², or 8% of their mean surface energy. The records give the forms so found, but a film with no such start may have missed as much."], "members": [{"member": "4 layers", "note": "The bare film that its change counts from is only metastable, 0.03 J/m² over one that has left the phase, in r²SCAN+rVV10.", "r²SCAN+rVV10": -2.323, "r²SCAN": -2.224, "PBEsol": -2.015, "LDA": -2.342, "one-shot HSE06": -1.988, "HSE06": -1.99}, {"member": "6 layers", "note": "The bare film that its change counts from is only metastable, 0.04 J/m² over one that has left the phase, in r²SCAN+rVV10.", "r²SCAN+rVV10": -2.358, "r²SCAN": -2.259, "PBEsol": -2.045, "LDA": -2.368, "one-shot HSE06": -2.021, "HSE06": -2.022}, {"member": "8 layers", "r²SCAN+rVV10": -2.365, "r²SCAN": -2.266, "PBEsol": -2.05, "LDA": -2.372, "one-shot HSE06": -2.027, "HSE06": -2.029}], "agreement": {"margin": 0.03, "all methods": {"on_each_member's_sign": {"agree": 3, "disagree": 0}, "on_each_pair's_order": {"agree": 0, "disagree": 0, "too_close_to_tell": 3}}, "r²SCAN against r²SCAN+rVV10": {"on_each_member's_sign": {"agree": 3, "disagree": 0}, "on_each_pair's_order": {"agree": 2, "disagree": 0, "too_close_to_tell": 1}, "mean_difference": 0.099, "mean_absolute_difference_as_percent_of_the_mean_size": 4.2, "mean_absolute_difference_in_changes_between_members_as_percent_of_their_mean_size": null}, "PBEsol against r²SCAN+rVV10": {"on_each_member's_sign": {"agree": 3, "disagree": 0}, "on_each_pair's_order": {"agree": 1, "disagree": 0, "too_close_to_tell": 2}, "mean_difference": 0.312, "mean_absolute_difference_as_percent_of_the_mean_size": 13.3, "mean_absolute_difference_in_changes_between_members_as_percent_of_their_mean_size": null}, "LDA against r²SCAN+rVV10": {"on_each_member's_sign": {"agree": 3, "disagree": 0}, "on_each_pair's_order": {"agree": 0, "disagree": 0, "too_close_to_tell": 3}, "mean_difference": -0.012, "mean_absolute_difference_as_percent_of_the_mean_size": 0.5, "mean_absolute_difference_in_changes_between_members_as_percent_of_their_mean_size": null}, "one-shot HSE06 against r²SCAN+rVV10": {"on_each_member's_sign": {"agree": 3, "disagree": 0}, "on_each_pair's_order": {"agree": 2, "disagree": 0, "too_close_to_tell": 1}, "mean_difference": 0.337, "mean_absolute_difference_as_percent_of_the_mean_size": 14.3, "mean_absolute_difference_in_changes_between_members_as_percent_of_their_mean_size": null}, "HSE06 against r²SCAN+rVV10": {"on_each_member's_sign": {"agree": 3, "disagree": 0}, "on_each_pair's_order": {"agree": 2, "disagree": 0, "too_close_to_tell": 1}, "mean_difference": 0.335, "mean_absolute_difference_as_percent_of_the_mean_size": 14.3, "mean_absolute_difference_in_changes_between_members_as_percent_of_their_mean_size": null}}}]}